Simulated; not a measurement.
{"material": "Fd-3m TiW(110) [bcc (110)] on Pmn2₁ WTe₂(001)", "family": "joints between two conductors", "design": {"substrate": "WTe2", "film": "TiW", "fit": 1}, "method": "One abrupt interface between two stoichiometric slabs in vacuum, at 0 K, with the film strained to the substrate. Indices are on the axes of each space group's standard setting. Each crystal was relaxed beforehand in r²SCAN+rVV10 in VASP. The learned potential PET-MAD ranked its faces and endings, and with D3 chose the arrangement, and but for magnetic metals and some other magnets set the film's thinning and inner displacements and each slab's far face, which DFT holds as they are. r²SCAN+rVV10 in our DFT code (PAW, 480 eV, dipole correction) relaxed up to 6 Å on each side of the interface, and the same atoms of each slab alone, for up to three pairs of endings. The values are those of the pair with the highest work of separation less the cost of its two cuts, which is the potential's less what the bare slabs gain in DFT.", "check_against_measurements": {"summary": "The works were compared with published values for 30 pairs. The 6 pairs of solid elements, whose values rest on estimated surface energies, were 0.27 J/m² off (root mean square), but the 24 of a metal on a carbide, nitride or boride, mostly measured as liquid drops and then raised by 28% (the median by which the solid metals' calculated surface energies exceed their liquids' measured surface tensions), were 1.3 J/m² too high on average, and their differences hardly beat predicting none (1.15 against 1.26 J/m²). The work functions of 41 faces, nearly all of elements, were 0.31 eV off, and 0.11 eV too low on average. Works between other compounds, and the distance, are unchecked. About a fifth of the library was added after this comparison: most of its magnets, ordered alloys and semimetals, every crystal of over 24 atoms, and those with Pr, Nd or a noble gas.", "properties": {"work of separation": {"bar": "missed, with an error in a change of 1.18 J/m², against a bar of 0.45 and 1.44 for predicting no change", "least_change_taken_as_resolved": "1.45 J/m²"}, "contact potential": {"bar": "missed, with an error in a change of 0.41 eV, against a bar of 0.30 and 0.82 for predicting no change", "least_change_taken_as_resolved": "0.45 eV"}}}, "warnings": ["TiW is a small ordered cell, which stands for a crystal whose mixed atoms are usually disordered.", "Nothing tests how far the two crystals would react in time, or whether this interface could be grown. Other faces, endings or oxygen contents can give very different values."], "caution": "Some of these results are doubtful; see the notes after them.", "substrate": {"formula": "WTe2", "space_group": "Pmn2_1", "lattice_lengths_A": [3.497, 6.279, 14.387], "face": "(001)", "cells_in_the_ending": 1, "outer_planes_before_relaxing": "Te, Te at 0.6 Å, W₂ at 2.1 Å", "on_the_relaxed_bare_face": "each element's outermost atom lies at a depth of 0.0 Å for Te and 2.0 Å for W", "bare_work_function_eV": 4.67}, "film": {"formula": "TiW", "space_group": "Fd-3m", "lattice_lengths_A": [6.341, 6.341, 6.341], "face": "(110)", "cells_in_the_ending": 1, "outer_planes_before_relaxing": "Ti₂W₂, Ti₂W₂ at 2.2 Å", "on_the_relaxed_bare_face": "each element's outermost atom lies at a depth of 0.0 Å for Ti and 0.2 Å for W", "note": "The lattice lengths are the unstrained crystal's, and the bare levels the strained film's.", "bare_work_function_eV": 4.55}, "fit": "3 cells of TiW(110) on 4 of WTe₂(001), with [001] along [010], in 87.8 Å² and 120 atoms; the film is strained by +4.0% and −1.0% in the plane and −1.3% along its normal", "values": {"work_of_separation_J_per_m2": 1.62, "shortest_distance_across_A": 2.69, "contact_potential_eV": -0.12}, "standard_errors": {}, "definitions": {"work_of_separation_J_per_m2": "The energy to part the interface into two relaxed slabs, with the film still strained.", "shortest_distance_across_A": "The shortest distance between an atom of the substrate and one of the film.", "contact_potential_eV": "The film's work function less the substrate's, on the bare faces that join."}, "search": ["the learned potential PET-MAD, with D3's dispersion, relaxed 32 placings, and has a work of separation of 1.94 J/m² for this one", "WTe₂ ends, before relaxing and in one cell of its face, in Te, Te at 0.6 Å, W₂ at 2.1 Å", "TiW ends, before relaxing and in one cell of its face, in Ti₂W₂, Ti₂W₂ at 2.2 Å", "TiW's indices are on its ordered cell's axes, and its (110) is the (110) face of its parent bcc"], "other_endings": [], "bonding": "shortest distance across 2.69 Å (W–Te, the film's atom first); contacts within 1.17 times their covalent radii and 0.7 Å of both atoms' shortest: W–Te 8.0 per nm² at 2.69–3.38 Å, Ti–Te 14.8 per nm² at 2.83–3.46 Å", "structure": {"cell_A": [[0.0, 6.279, 0.0], [-13.987, 0.0, 0.0], [0.0, 0.0, 38.4]], "symbols": "Te Te W W Te Te Te Te W W Te Te Te Te W W Te Te Te Te W W Te Te Te Te W W Te Te Te Te W W Te Te Te Te W W Te Te Te Te W W Te Te Ti Ti W W Ti Ti W W Ti Ti W W Ti Ti W W Ti Ti W W Ti Ti W W Ti Ti W W Ti Ti W W Ti Ti W W Ti Ti W W Ti Ti W W Ti Ti W W Ti Ti W W Ti Ti W W Ti Ti W W Ti Ti W W Ti Ti W W Ti Ti W W", "substrate_atoms": 48, "positions_from_the_learned_potential_A": [[-8.73, 1.88, 6.87], [-10.49, 4.99, 7.48], [-10.48, 2.51, 8.85], [-8.74, 0.27, 9.06], [-8.75, 4.06, 10.42], [-10.49, 0.9, 11.04], [-10.47, 3.4, 14.05], [-8.75, 0.22, 14.74], [-8.85, 2.74, 16.1], [-10.62, 5.03, 16.21], [-10.53, 1.18, 17.67], [-8.72, 4.46, 18.14], [-5.24, 1.88, 6.87], [-6.99, 4.99, 7.48], [-6.99, 2.51, 8.85], [-5.25, 0.27, 9.06], [-5.25, 4.06, 10.42], [-6.99, 0.9, 11.04], [-7.0, 3.32, 14.19], [-5.24, 0.3, 14.6], [-5.11, 2.75, 16.08], [-6.84, 5.03, 16.23], [-6.96, 1.24, 17.6], [-5.22, 4.37, 18.28], [-1.74, 1.88, 6.87], [-3.49, 4.99, 7.48], [-3.49, 2.51, 8.85], [-1.75, 0.27, 9.06], [-1.75, 4.06, 10.42], [-3.5, 0.9, 11.04], [-3.51, 3.45, 14.01], [-1.76, 0.24, 14.7], [-1.81, 2.78, 15.97], [-3.64, 5.05, 16.19], [-3.43, 1.21, 17.66], [-1.73, 4.45, 18.04], [-12.23, 1.88, 6.87], [-13.98, 4.99, 7.48], [-13.98, 2.51, 8.85], [-12.24, 0.27, 9.06], [-12.24, 4.06, 10.42], [0.0, 0.9, 11.04], [-13.96, 3.39, 14.08], [-12.21, 0.3, 14.58], [-12.17, 2.76, 16.04], [-13.83, 5.05, 16.19], [-0.02, 1.26, 17.57], [-12.24, 4.37, 18.26], [-1.84, 5.39, 31.52], [-4.17, 3.78, 31.53], [-4.17, 0.67, 31.36], [-1.85, 2.21, 31.35], [-4.18, 2.23, 29.28], [-1.85, 0.66, 29.28], [-1.85, 3.8, 29.32], [-4.18, 5.36, 29.32], [-1.85, 5.37, 27.08], [-4.18, 3.8, 27.08], [-4.18, 0.66, 27.08], [-1.85, 2.23, 27.08], [-4.18, 2.24, 24.86], [-1.85, 0.67, 24.86], [-1.85, 3.8, 24.88], [-4.18, 5.38, 24.88], [-1.85, 5.41, 22.67], [-4.18, 3.79, 22.65], [-4.18, 0.69, 22.64], [-1.85, 2.2, 22.66], [-4.18, 2.23, 20.31], [-1.86, 0.71, 20.27], [-1.85, 3.81, 20.64], [-4.14, 5.39, 20.64], [-6.51, 5.39, 31.52], [-8.84, 3.78, 31.53], [-8.83, 0.67, 31.36], [-6.51, 2.21, 31.35], [-8.84, 2.23, 29.28], [-6.51, 0.66, 29.28], [-6.51, 3.8, 29.32], [-8.84, 5.36, 29.32], [-6.51, 5.37, 27.08], [-8.84, 3.8, 27.08], [-8.84, 0.66, 27.08], [-6.51, 2.23, 27.08], [-8.84, 2.22, 24.86], [-6.51, 0.66, 24.86], [-6.51, 3.79, 24.88], [-8.84, 5.37, 24.89], [-6.51, 5.38, 22.68], [-8.84, 3.75, 22.68], [-8.84, 0.69, 22.68], [-6.52, 2.22, 22.64], [-8.84, 2.19, 20.18], [-6.54, 0.65, 20.35], [-6.57, 3.8, 20.64], [-8.84, 5.36, 20.66], [-11.17, 5.39, 31.52], [-13.5, 3.78, 31.53], [-13.5, 0.67, 31.36], [-11.17, 2.21, 31.35], [-13.5, 2.23, 29.28], [-11.17, 0.66, 29.28], [-11.17, 3.8, 29.32], [-13.5, 5.36, 29.32], [-11.17, 5.37, 27.08], [-13.5, 3.8, 27.08], [-13.5, 0.66, 27.08], [-11.17, 2.23, 27.08], [-13.51, 2.24, 24.86], [-11.18, 0.66, 24.87], [-11.17, 3.79, 24.89], [-13.51, 5.37, 24.88], [-11.17, 5.38, 22.69], [-13.5, 3.79, 22.64], [-13.51, 0.67, 22.62], [-11.17, 2.2, 22.66], [-13.5, 2.21, 20.31], [-11.13, 0.63, 20.38], [-11.11, 3.79, 20.67], [-13.53, 5.38, 20.61]], "relaxed_positions_A": [[-8.73, 1.88, 6.87], [-10.49, 4.99, 7.48], [-10.48, 2.51, 8.85], [-8.74, 0.27, 9.06], [-8.75, 4.06, 10.42], [-10.49, 0.9, 11.04], [-10.48, 3.46, 14.13], [-8.74, 0.33, 14.75], [-8.75, 2.84, 16.13], [-10.57, 5.11, 16.26], [-10.53, 1.28, 17.69], [-8.73, 4.52, 18.21], [-5.24, 1.88, 6.87], [-6.99, 4.99, 7.48], [-6.99, 2.51, 8.85], [-5.25, 0.27, 9.06], [-5.25, 4.06, 10.42], [-6.99, 0.9, 11.04], [-7.0, 3.45, 14.15], [-5.25, 0.38, 14.66], [-5.19, 2.84, 16.09], [-6.9, 5.1, 16.27], [-6.96, 1.27, 17.69], [-5.22, 4.45, 18.29], [-1.74, 1.88, 6.87], [-3.49, 4.99, 7.48], [-3.49, 2.51, 8.85], [-1.75, 0.27, 9.06], [-1.75, 4.06, 10.42], [-3.5, 0.9, 11.04], [-3.52, 3.5, 14.05], [-1.74, 0.32, 14.69], [-1.74, 2.86, 15.96], [-3.58, 5.1, 16.22], [-3.43, 1.29, 17.64], [-1.74, 4.44, 18.11], [-12.23, 1.88, 6.87], [-13.98, 4.99, 7.48], [-13.98, 2.51, 8.85], [-12.24, 0.27, 9.06], [-12.24, 4.06, 10.42], [0.0, 0.9, 11.04], [-13.96, 3.51, 14.04], [-12.23, 0.38, 14.66], [-12.28, 2.85, 16.07], [-13.89, 5.1, 16.23], [-0.05, 1.3, 17.64], [-12.25, 4.45, 18.28], [-1.85, 5.41, 31.58], [-4.18, 3.8, 31.59], [-4.17, 0.69, 31.42], [-1.85, 2.23, 31.41], [-4.18, 2.25, 29.34], [-1.85, 0.68, 29.34], [-1.85, 3.83, 29.38], [-4.18, 5.38, 29.38], [-1.85, 5.39, 27.14], [-4.18, 3.82, 27.14], [-4.18, 0.68, 27.14], [-1.85, 2.25, 27.14], [-4.17, 2.25, 24.92], [-1.85, 0.7, 24.94], [-1.85, 3.82, 24.95], [-4.17, 5.4, 24.95], [-1.85, 5.44, 22.72], [-4.16, 3.82, 22.7], [-4.18, 0.71, 22.71], [-1.85, 2.24, 22.73], [-4.2, 2.27, 20.33], [-1.85, 0.71, 20.34], [-1.85, 3.86, 20.73], [-4.17, 5.41, 20.71], [-6.51, 5.41, 31.58], [-8.84, 3.8, 31.59], [-8.84, 0.69, 31.42], [-6.51, 2.23, 31.41], [-8.84, 2.25, 29.34], [-6.51, 0.68, 29.34], [-6.51, 3.83, 29.38], [-8.84, 5.38, 29.38], [-6.51, 5.39, 27.14], [-8.84, 3.82, 27.14], [-8.84, 0.68, 27.14], [-6.51, 2.25, 27.14], [-8.84, 2.23, 24.94], [-6.5, 0.69, 24.93], [-6.51, 3.81, 24.96], [-8.84, 5.4, 24.97], [-6.52, 5.4, 22.74], [-8.85, 3.77, 22.74], [-8.84, 0.71, 22.77], [-6.51, 2.26, 22.72], [-8.84, 2.23, 20.27], [-6.54, 0.66, 20.43], [-6.56, 3.86, 20.72], [-8.84, 5.39, 20.76], [-11.17, 5.41, 31.58], [-13.5, 3.8, 31.59], [-13.5, 0.69, 31.42], [-11.17, 2.23, 31.41], [-13.5, 2.25, 29.34], [-11.17, 0.68, 29.34], [-11.17, 3.83, 29.38], [-13.5, 5.38, 29.38], [-11.17, 5.39, 27.14], [-13.5, 3.82, 27.14], [-13.5, 0.68, 27.14], [-11.17, 2.25, 27.14], [-13.51, 2.25, 24.92], [-11.18, 0.69, 24.94], [-11.17, 3.81, 24.96], [-13.51, 5.4, 24.95], [-11.17, 5.41, 22.75], [-13.52, 3.82, 22.7], [-13.51, 0.69, 22.7], [-11.17, 2.24, 22.73], [-13.49, 2.26, 20.36], [-11.14, 0.66, 20.42], [-11.13, 3.85, 20.75], [-13.51, 5.39, 20.69]], "largest_force_eV_per_A": 0.046}, "notes_on_the_results": {"warnings": ["WTe₂ has few states at its Fermi level, which its faces, strain or doping can therefore move, and it's calculated without spin–orbit coupling."]}, "run_times": ["structure search with the learned potential PET-MAD and D3 (120 atoms): 189 s on 16 vCPUs (AMD EPYC).", "r²SCAN+rVV10 relaxation of a slab in our DFT code, 3 runs (48 to 120 atoms): 225 to 2,502 s each on 16 vCPUs (Intel Xeon).", "r²SCAN+rVV10 single point of a slab in our DFT code (120 atoms): 316 s on 60 vCPUs (AMD EPYC).", "r²SCAN+rVV10 single point of a slab in our DFT code, 2 runs (48 to 72 atoms): 123 to 274 s each on 16 vCPUs (Intel Xeon)."]}